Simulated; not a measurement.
{"formula": "CoNi2", "space_group": "C2/m", "property": "magnetic ground state among collinear orders", "method": {"name": "r²SCAN", "program": "dft", "known_error": "On metals of V to Ni other than oxides and halides in our tests, it told rightly whether a magnet has a net moment or is an antiferromagnet in 82 of 96, made strong magnets' net moments 14% too large on average, and gave moments to 13 of 22 that have no magnetic order. Its competing phases and elements may have used any of our builds. Put on one zero, their energies agreed within 0.13 meV per atom in nine of ten, but about one magnetic run in fifty ended in another state."}, "notes": ["The moments are spins alone, and a site's is that within a sphere whose radius is about 0.4 of its atom's shortest bond.", "A label such as Ni1 counts that element's sites, in the structure's order.", "Moments that are too large can reverse the polarisation's sign, as they do in iron.", "r²SCAN puts the magnetic metals Cr, Fe and Co too low in energy beside many of their compounds, so one that has been made can seem unstable, most of all where that element is among its competing phases.", "In our tests r²SCAN made most magnetic metals' net moments too large, a few by over half. A weak moment can be several times too large, and even a large one may not be real."], "caution": "Some of these results are doubtful; see the notes after them.", "values": {"magnetic_order": "ferromagnetic", "kind_of_order_is_decided_in_this_method": true, "net_moment_μB_per_formula_unit": 3.33, "magnetisation_T": 1.22, "site_moments_μB": {"Co": 2.02, "Ni1": 0.78, "Ni2": 0.8}, "spin_polarisation_at_fermi_level_percent": -72, "list_of_orders": [{"order": "parallel spins", "energy_meV_per_magnetic_atom": 0}, {"order": "spins opposed in none of the Co–Co pairs at 2.42 Å, none of the Ni2–Ni2 pairs at 2.43 Å, half of the Ni1–Ni1 pairs at 2.46 Å and none of the Co–Co pairs at 3.53 Å (0.6 μB on Ni)", "energy_meV_per_magnetic_atom": 69}, {"order": "spins opposed in none of the Co–Co pairs at 2.42 Å, none of the Ni1–Ni1 pairs at 2.46 Å and all of the Co–Co pairs at 3.53 Å (0.8 μB on only half of the Ni)", "energy_meV_per_magnetic_atom": 71}, {"order": "spins opposed in all of the Co–Co pairs at 2.42 Å, none of the Ni2–Ni2 pairs at 2.43 Å, half of the Ni1–Ni1 pairs at 2.46 Å and none of the Co–Co pairs at 3.53 Å (0.4 to 0.8 μB on Ni)", "energy_meV_per_magnetic_atom": 98}]}, "structure": {"cell": {"a": 9.122, "b": 2.455, "c": 5.86, "beta": 104.78}, "sites": [["Co", "4i", 0.0277, 0, 0.3089], ["Ni", "4i", 0.3047, 0, 0.3599], ["Ni", "4i", 0.3634, 0, 0.9743]], "relaxed_in": "r²SCAN", "starting_structure": "a calculated one from the Alexandria database"}, "ground_state": {"method": "r²SCAN", "program": "dft", "energy_above_hull_meV_per_atom": 24}, "notes_on_the_results": {"notes": ["By their coarse meshes of k-points, the list's energies can be several meV off.", "The polarisation is averaged over about 0.1 eV, and is negative since it favours the minority spin.", "Another structure of this formula, one from Alexandria in space group Immm, lies 18 meV per atom below the crystal.", "This is the lowest state found from 35 collinear starts. The list's distances and energies, per Co or Ni atom, are from rougher runs with fewer k-points, on the structure relaxed from parallel spins. With the two compared states relaxed and with the full k-points, the best other state lies 67 meV per Co or Ni atom higher. The list leaves out further states, from +94 up."]}}